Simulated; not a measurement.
{"title": "InCH₃(g) → InCH₃*, on InP(110)", "sort": "adsorption of a growth species", "process": "epitaxy on InP from the vapour, or its doping, pretreatment or contamination", "equation": "InCH₃(g) → InCH₃*", "surface": "InP(110): unreconstructed, and the face of cleavage rather than the usual one of growth. It is clean. In the equation, * marks a group on the surface.", "molecules": ["monomethylindium"], "series": [{"series": "adsorption of a growth species, as the reaction changes (crystal: InP; face: (110); cover: none)", "what_changes": "the reaction", "here": "InCH₃(g) → InCH₃*"}, {"series": "adsorption of a growth species, as the face changes (reaction: InCH₃(g) → InCH₃*; crystal: InP; cover: none)", "what_changes": "the face", "here": "(110)"}, {"series": "adsorption of a growth species, as the crystal changes (reaction: InCH₃(g) → InCH₃*; face: (110); cover: none)", "what_changes": "the crystal", "here": "InP"}], "method": {"slab": "The slab has 5 atomic layers, and was built at the bulk's r²SCAN+rVV10 lattice constants. Its lowest layer is held, as is the underside's ending of H. The top's reconstruction and cover were chosen, and weren't tested against others. For this record DFT relaxed all but the 24 held atoms of the slab's 72 (In₃₀P₃₀H₁₂), in a periodic cell of 12.49 by 11.77 Å at 90° (1.47 nm²) that is 27.5 Å high.", "dft": "Plane-wave PAW DFT in our DFT code, with a cutoff of 510 eV (around which the plane waves fade out), a 2×2 mesh of k-points shifted from Γ by 0.5 and 0.5 of a step, Gaussian smearing of 0.02 eV and a dipole correction. Each gas is one molecule in a box, at the same cutoff. Structures were converged on r²SCAN+rVV10's own forces, to 0.03 eV/Å unless a doubt says otherwise, by our optimiser, in which a learned potential only chooses the next point. Each energy is then a single point with a search for lower electronic states, magnetic ones included. The values in HSE06-D3(BJ), rev-vdW-DF2, RPBE and ωB97M-V are such single points on r²SCAN+rVV10's structures, and not those methods' own minima or saddles. RPBE has no dispersion term, so can put a state that dispersion binds, as it does a large adsorbed molecule, far too high.", "search": "Where a state's sites or forms were searched, that was done with the potential PET-MAD (PET-MAD-S 1.6, learned from r²SCAN without spin), with D3(BJ) added. DFT relaxed the lowest few, and its lowest is given, passing over any that were seen to have split or swapped atoms. A lower form may exist."}, "known_errors": ["This sort of step hasn't been checked against measurements. Where 17 of our saddles' energies from the gas were set against experiments, mostly for small molecules on silicon and metals, r²SCAN+rVV10 was off by 0.38 eV on average (70% of their mean size), and too low in 16. On the same structures the error was 0.30 eV (55%) in rev-vdW-DF2, 0.28 eV (51%) in RPBE.", "On our structures, mostly of non-metals, VASP's single points repeated 133 of r²SCAN+rVV10's barriers to 0.008 eV on average (1% of their mean size), and 159 reaction energies to 0.012 eV (1%). A finer k-mesh moved such values by under 0.01 eV on average (under 1%), and by 0.17 eV at most.", "Energies are electronic ones, extrapolated to no smearing, with no zero-point, thermal or entropy terms and no spin–orbit coupling. They hold for this slab and coverage, and the slab's size wasn't varied for this case."], "values": [{"quantity": "adsorption energy", "definition": "The energy with the molecule in the lowest place that was found, less that of the surface and the molecule apart, so it's negative where it binds. No path from the gas was calculated.", "eV": {"r²SCAN+rVV10": -1.97, "HSE06-D3(BJ)": -2.01, "rev-vdW-DF2": -1.67, "RPBE": -1.14, "ωB97M-V": -1.73}, "agreement": "The slab's 4 methods with dispersion agree on the sign, and span 0.34 eV, or 17% of r²SCAN+rVV10's value. RPBE, without dispersion, has the same sign as r²SCAN+rVV10."}], "states": {"about": "All of these are r²SCAN+rVV10's, unless a key names another method. An atom's number is its place in the cell, and a bonded neighbour is any atom within about 1.3 times the sum of the covalent radii, which at a saddle can be a mere contact. A slab's gap and edges are those of the whole thin slab at its k-points, surface states and underside included, so they aren't the material's own. Those points omit Γ, so they can overstate even the slab's gap, and serve only to compare states. Where a molecule has no bound empty level, its LUMO is a state of its box. The dipole is the whole cell's, and is positive where its positive end is on top.", "each": [{"state": "the surface", "formula": "In₃₀P₃₀H₁₂", "forms_relaxed_by_dft": 1, "gap_eV": {"r²SCAN+rVV10": 1.96, "HSE06-D3(BJ)": 2.37}, "band_edges_from_the_vacuum_eV": {"r²SCAN+rVV10": {"highest_filled": -5.62, "lowest_empty": -3.65}, "HSE06-D3(BJ)": {"highest_filled": -5.82, "lowest_empty": -3.45}}, "dipole_e_Å": -0.02}, {"state": "InCH₃ in the gas", "formula": "InCH₃", "bonded_neighbours_Å": {"In1": "C2 2.23", "C2": "H4 1.09, H5 1.09, H3 1.09, In1 2.23"}, "bader_charges_e": {"In1": 0.51, "C2": -0.44}, "homo_lumo_gap_eV": {"r²SCAN+rVV10": 2.76, "HSE06-D3(BJ)": 3.22}}, {"state": "InCH₃ on the surface", "formula": "In₃₁P₃₀CH₁₅", "forms_relaxed_by_dft": 3, "bonded_neighbours_Å": {"In73": "C74 2.17, In7 2.87, P10 2.96, P12 2.96", "C74": "H76 1.09, H75 1.09, H77 1.09, In73 2.17"}, "bader_charges_e": {"In73": 0.71, "C74": -0.36}, "gap_eV": {"r²SCAN+rVV10": 1.89, "HSE06-D3(BJ)": 2.29}, "band_edges_from_the_vacuum_eV": {"r²SCAN+rVV10": {"highest_filled": -5.33, "lowest_empty": -3.45}, "HSE06-D3(BJ)": {"highest_filled": -5.54, "lowest_empty": -3.25}}, "dipole_e_Å": 0.17, "positions_Å": "In7 0.00 5.86 15.75; P10 1.99 9.99 15.88; P12 -1.99 9.99 15.88; In73 0.00 8.29 17.28; C74 0.00 9.43 19.13; H75 0.88 9.16 19.72; H76 0.02 10.50 18.91; H77 -0.90 9.20 19.69"}]}, "run_times": ["relaxations with the learned potential PET-MAD and D3(BJ) (77 atoms): 141 s on 8 vCPUs (AMD EPYC).", "r²SCAN+rVV10 relaxation in our DFT code, with the learned potential PET-MAD choosing the steps, 4 runs (72 to 77 atoms): 62 to 144 s each on 16 vCPUs (AMD EPYC, Intel Xeon, Intel Xeon 6975P-C).", "r²SCAN+rVV10 single point in our DFT code, with a search for lower electronic states, 4 runs (72 to 77 atoms): 114 to 342 s each on 16 vCPUs (Intel Xeon, Intel Xeon 6975P-C, Intel Xeon Platinum 8259CL).", "rev-vdW-DF2 single point in our DFT code, with a search for lower electronic states, 2 runs (72 to 77 atoms): 63 to 84 s each on 16 vCPUs (AMD EPYC).", "RPBE single point in our DFT code, with a search for lower electronic states, 2 runs (72 to 77 atoms): 71 to 115 s each on 16 vCPUs (Intel Xeon).", "HSE06-D3(BJ) single point in our DFT code, with a search for lower electronic states, 2 runs (72 to 77 atoms): 555 to 697 s each on 16 vCPUs (AMD EPYC).", "ωB97M-V single point in our DFT code, with a search for lower electronic states, 2 runs (72 to 77 atoms): 3,129 to 6,929 s each on 16 vCPUs (AMD EPYC, Intel Xeon).", "r²SCAN+rVV10 relaxation of a molecule in our DFT code, with the learned potential PET-MAD choosing the steps (5 atoms): 15 s on 8 vCPUs (AMD EPYC).", "r²SCAN+rVV10 single point of a molecule in our DFT code, with a search for lower electronic states (5 atoms): 22 s on 8 vCPUs (AMD EPYC).", "rev-vdW-DF2 single point of a molecule in our DFT code, with a search for lower electronic states (5 atoms): 11 s on 8 vCPUs (AMD EPYC).", "RPBE single point of a molecule in our DFT code, with a search for lower electronic states (5 atoms): 6 s on 8 vCPUs (AMD EPYC).", "HSE06-D3(BJ) single point of a molecule in our DFT code, with a search for lower electronic states (5 atoms): 13 s on 8 vCPUs (AMD EPYC).", "ωB97M-V single point of a molecule in our DFT code, with a search for lower electronic states (5 atoms): 35 s on 8 vCPUs (AMD EPYC)."]}